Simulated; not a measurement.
{"formula": "CePaO4", "space_group": "R-3m", "property": "magnetic ground state among collinear orders", "method": {"name": "r²SCAN", "program": "dft", "known_error": "On compounds of Ce, Yb and the actinides in our tests, it told rightly whether a magnet has a net moment or is an antiferromagnet in 29 of 41, and gave moments to 30 of 43 that have no magnetic order. Its competing phases and elements may have used any of our builds. Put on one zero, their energies agreed within 0.13 meV per atom in nine of ten, but about one magnetic run in fifty ended in another state."}, "notes": ["The moments are spins alone, and a site's is that within a sphere whose radius is about 0.4 of its atom's shortest bond.", "The values with spin–orbit coupling rest on a further run, with no atom moved and the spins started along c. All the others leave it out. A small change in Ce's spin doesn't show that the coupling matters little.", "Few compounds of Pa have been made, so a missing competing phase is likelier than usual.", "r²SCAN leaves the 4f electron of trivalent Ce at the Fermi level, which can make an insulator a metal. A partly filled 4f shell has several states in r²SCAN, and a calculation can end in one that is up to 0.1 eV per atom above the lowest.", "The ground state's two gaps alone don't show whether spin–orbit coupling has inverted the bands.", "Beside the open 4f shell of trivalent Ce, Eu or Yb, the gap in r²SCAN usually opens at the 4f levels, and was 4 to 8 times too narrow in our tests on five oxides.", "The moment on Ce is the spin alone, without the orbital moment, which opposes the spin and is usually larger."], "caution": "Some of these results are doubtful; see the notes after them.", "structure": {"cell": {"a": 3.902, "c": 18.916}, "sites": [["Ce", "3a", 0, 0, 0], ["Pa", "3b", 0, 0, 0.5], ["O", "6c", 0, 0, 0.1329], ["O", "6c", 0, 0, 0.3842]], "relaxed_in": "r²SCAN", "starting_structure": "a calculated one from the Alexandria database"}, "values": {"magnetic_order": "antiferromagnetic", "kind_of_order_is_decided_in_this_method": false, "net_moment_μB_per_formula_unit": 0.0, "site_moments_μB": {"Ce": [0.88, -0.88]}, "with_spin_orbit": {"sizes_of_spin_moments_μB": {"Ce": 0.85}}, "without_it_on_the_same_k_points": {"sizes_of_spin_moments_μB": {"Ce": 0.88}}}, "ground_state": {"method": "r²SCAN", "program": "dft", "energy_above_hull_meV_per_atom": 0}, "notes_on_the_results": {"notes": ["By their coarse meshes of k-points, the list's energies can be several meV off.", "The magnetic order is undecided, since the lowest states are too close to rank with confidence. One of them has a net moment of 1.0 μB per formula unit, and the values are for another. Spins are parallel out to 3.90 Å, and opposed in all of the Ce–Ce pairs at 6.70 Å and in none at 6.76 Å. The spins form alternating (001) layers, 6.3 Å apart.", "This is the lowest state found from nine collinear starts. The list's distances and energies, per Ce, are from rougher runs with fewer k-points, on the structure relaxed from parallel spins. With the full k-points, and relaxed only where that promised a gain, this state lies 0.8 meV per Ce below parallel spins. Relaxing this order promised next to no gain, so its structure is the one to which the parallel start relaxed. The list leaves out further states, from +48 up."]}}